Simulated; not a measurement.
{"formula": "C26H20O4", "space_group": "P-1", "property": "refractive index and optical absorption", "method": {"name": "r²SCAN+rVV10 by independent particles, moved to HSE06's gap, without excitons, local fields, phonons or spin–orbit coupling", "program": "dft", "known_error": "In our tests on three crystals of molecules or rare-gas atoms the refractive index was 6 to 9% too high, partly because their relaxed cells are denser than the measured ones."}, "notes": ["Local fields, which are strong in a molecule or a molecular ion, would lower the index most along its bonds, and can halve the birefringence, though they hardly changed a carbonate's.", "The onsets rest on HSE06's gap, which is too narrow in such crystals, and leave out excitons, which lower a real edge and so take back much of that error, or reverse it. In our two tests, that gap lay 0.3 and 0.4 eV above the measured edge of absorption.", "Coordinates of k are in the reciprocal axes of the conventional cell.", "The remaining notes are on the crystal's structure and ground state.", "In a crystal of molecules, the gap in r²SCAN+rVV10 was typically 35 to 45% narrower than by G₀W₀ in our tests."], "values": {"refractive_index_at_long_wavelengths": 1.78, "electronic_permittivity": 3.18, "refractive_index_at_589_nm": 1.83, "refractive_index_at_589_nm_by_polarisation": {"at 45° from b": 1.76, "at 27° from c": 1.8, "at 34° from a": 1.92}, "birefringence_at_long_wavelengths": 0.15, "birefringence_at_589_nm": 0.164, "abbe_number": 24, "onset_of_direct_absorption_at_1_per_μm_eV": 4.99, "onset_above_band_gap_eV": 0.07, "onset_of_direct_absorption_at_10_per_μm_eV": 5.23, "direct_absorption_at_589_nm_per_μm": 0, "efficiency_of_an_ideal_solar_cell_0.5_μm_thick_by_direct_absorption_percent": 0.0}, "structure": {"cell": {"a": 6.024, "b": 8.175, "c": 9.657, "alpha": 85.99, "beta": 88.34, "gamma": 80.67}, "sites": [["C", "2i", 0.0473, 0.2275, 0.029], ["C", "2i", 0.0643, 0.695, 0.2078], ["C", "2i", 0.0625, 0.4334, 0.5311], ["C", "2i", 0.1044, 0.7692, 0.0772], ["C", "2i", 0.1304, 0.3744, 0.7703], ["C", "2i", 0.2386, 0.3014, 1.0058], ["C", "2i", 0.2616, 0.21, 0.414], ["C", "2i", 0.2629, 0.0494, 0.3753], ["C", "2i", 0.2811, 0.3756, 0.8762], ["C", "2i", 0.3707, 0.9459, 0.7319], ["C", "2i", 0.3749, 0.7857, 0.6915], ["C", "2i", 0.441, 0.2939, 0.3817], ["C", "2i", 0.4479, 0.9724, 0.3025], ["H", "2i", 0.0189, 0.1666, 0.1295], ["H", "2i", 0.121, -0.0134, 0.4029], ["H", "2i", 0.1802, 0.6935, 0.2919], ["H", "2i", 0.2537, 0.8267, 0.0592], ["H", "2i", 0.2276, 1.0081, 0.7889], ["H", "2i", 0.2347, 0.7204, 0.7155], ["H", "2i", 0.3559, 0.3001, 0.0891], ["H", "2i", 0.4296, 0.4334, 0.8556], ["H", "2i", 0.4394, 0.4189, 0.4128], ["H", "2i", 0.4523, 0.8466, 0.2728], ["O", "2i", 0.0696, 0.2793, 0.4856], ["O", "2i", 0.1882, 0.4476, 0.643]], "relaxed_in": "r²SCAN+rVV10", "starting_structure": "a measured one from the Crystallography Open Database"}, "ground_state": {"method": "r²SCAN+rVV10", "program": "dft", "energy_above_hull_meV_per_atom": 245, "magnetic_order": "none"}, "notes_on_the_results": {"notes": ["Every transition is moved up by 0.81 eV, which makes the least direct gap 4.94 eV, as in HSE06. That is also its band gap, to within 0.02 eV.", "The transition across r²SCAN+rVV10's least direct gap, at a point near k = (0.44, 0.58, −0.08), is weak: its Kane energy 2|p|²/m is 0.01 eV, as a mean over polarisations. The first transition at that point whose mean Kane energy is 1 eV or more lies 0.43 eV higher.", "The polarisations' onsets lie close together: their spread, from where one reaches 1 per μm to where all do, is 0.06 eV.", "Up to 12 eV, the mean ε₂, smoothed by 0.1 eV, has peaks of 7.3 at 5.9 eV and 0.75 at 8.3 eV."]}, "run_times": {"this_property": ["HSE06 single point with band energies (50 atoms, 12 k-points, bands at 10 k-points): 25 s on 16 vCPUs (AMD EPYC).", "r²SCAN+rVV10 single point with independent-particle optics (50 atoms, 40 k-points, 191 bands, k·p interpolation between the k-points): 37 s on 16 vCPUs (AMD EPYC).", "r²SCAN+rVV10 single point with independent-particle optics (50 atoms, 40 k-points, 1 k-point for the optics, 74 empty bands): 27 s on 16 vCPUs (AMD EPYC).", "Together these used 24 vCPU-minutes."]}}